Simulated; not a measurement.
{"material": "amorphous In₄₄Sn₂₉Zn₂₁W₆ oxide", "family": "amorphous oxide semiconductors", "design": {"base": "In", "second": "Zn", "second_percent": 21, "third": "Sn", "third_percent": 29, "fourth": "W", "fourth_percent": 6}, "nominal_atomic_percent": {"In": 16.73, "O": 61.98, "Sn": 11.03, "W": 2.28, "Zn": 7.98}, "method": "One cell of this glass, which learned potentials quenched from the melt and DFT then relaxed. One cell's values scatter about the glass's. Springs kept the hot anions from pairing. So fast a quench leaves more disorder than a real glass has, and the composition may really crystallise or unmix. VASP then calculated the cells in r²SCAN+rVV10 at one k-point, without spin. A cell counts as relaxed if no force is over 0.15 eV/Å. A learned potential proposes how the ions follow a strain or a field, and directions in which it slides are pinned. That can leave one cell's modulus a fifth too high. The moduli are Voigt's averages, an upper bound. Neighbours are counted within 1.32 times the cation's usual distance to its three nearest anions, and their means are over the cations. The mean bond length averages each kind of bond's median. The formation energy is from the elements' crystals and molecules, whose runs had their own cutoff and k-meshes, with no correction. The electrons' responses are plain r²SCAN's. The spectrum is of independent electrons on a finer mesh, with the empty bands raised by HSE06's shift. Tauc's line is fitted where α is 30,000 to 200,000 per cm, and no gap is given where it ends well below the cells' lowest transitions. The index is at 633 nm, from ε∞ in a finite field, with that spectrum's dispersion.", "check_against_measurements": {"summary": "Against measurements on dense films and bulk glasses of oxides and oxynitrides, this method's mean error, and its root-mean-square error in a change, were: density 1% low and 5% (45 cases); Young's modulus 18% low and 21% (29 cases); index 1% high and 3% (34 cases); dielectric constant κ 3% low and 37% (76 cases); Tauc gap 13% low and 23% (31 cases, and 1 with no value). Over amorphous materials of all sorts, they were 1% high and 2% for 50 bond lengths, and 1% high and 13% for 53 coordination numbers. No formation energy or thermal conductivity was compared.", "properties": {"density": {"bar": "met", "least_change_taken_as_resolved": "12%"}, "Young's modulus": {"bar": "missed, with an error in a change of 21% (23% among films), against a bar of 11% and 64% for predicting no change", "least_change_taken_as_resolved": "26%"}, "refractive index": {"bar": "missed, with an error in a change of 4.1% among films, against a bar of 3.5% and 19% for predicting no change", "least_change_taken_as_resolved": "7%"}, "dielectric constant κ": {"bar": "missed, with an error in a change of 37% (45% among films), against a bar of 15% and 90% for predicting no change", "least_change_taken_as_resolved": "57%"}, "mean bond length": {"bar": "missed, with an error in a change of 2.7% among films, against a bar of 2% and 22% for predicting no change", "least_change_taken_as_resolved": "4%"}, "mean coordination number": {"bar": "missed, with an error in a change of 13% (15% among films), against a bar of 10% and 69% for predicting no change", "least_change_taken_as_resolved": "17%"}}}, "atoms_in_the_cell": {"In": 18, "O": 63, "Sn": 11, "W": 2, "Zn": 8}, "density_g_per_cm3": 6.578, "youngs_modulus_gpa": 104.731, "mean_coordination": 5.333, "mean_bond_length_angstrom": 2.087, "formation_energy_ev_per_atom": -1.77, "bulk_modulus_gpa": 109.886, "shear_modulus_gpa": 39.045, "failures": [], "structure_from_the_learned_potential": {"cubic_cell_side_angstrom": 11.023, "positions_angstrom": {"In": [[4.625, 4.952, 10.368], [4.075, 9.726, 7.036], [10.461, 6.129, 6.084], [8.758, 10.136, 0.525], [10.22, 2.28, 10.823], [3.256, 10.073, 3.372], [5.154, 4.533, 2.835], [0.095, 0.424, 2.704], [4.301, 7.389, 4.847], [1.581, 4.013, 1.48], [8.981, 4.989, 0.908], [7.386, 3.943, 6.39], [1.886, 4.008, 9.061], [6.369, 1.598, 0.466], [10.747, 10.601, 7.878], [5.159, 1.789, 4.906], [7.507, 8.239, 5.695], [5.538, 9.249, 10.401]], "O": [[6.998, 10.882, 10.495], [5.172, 10.651, 8.646], [5.387, 3.244, 6.733], [1.428, 10.839, 4.15], [0.276, 2.506, 9.085], [3.345, 5.751, 5.811], [0.958, 7.473, 6.371], [6.924, 8.462, 8.975], [6.51, 5.214, 9.707], [3.055, 9.039, 5.234], [9.676, 1.419, 3.98], [7.489, 5.856, 2.032], [6.958, 1.611, 8.159], [10.189, 6.462, 2.194], [2.698, 4.584, 10.908], [2.034, 10.537, 1.615], [0.91, 2.533, 2.781], [8.952, 6.146, 10.166], [4.915, 5.998, 1.22], [0.423, 9.017, 9.085], [5.48, 8.367, 6.21], [7.655, 10.141, 6.569], [0.901, 8.184, 3.548], [4.207, 8.22, 2.82], [0.517, 5.07, 4.405], [2.959, 2.303, 8.269], [7.032, 8.739, 3.693], [6.171, 2.889, 2.07], [3.275, 8.201, 8.176], [2.02, 2.06, 0.278], [10.015, 8.399, 0.256], [2.793, 5.193, 2.773], [9.508, 3.908, 5.719], [7.142, 1.091, 4.661], [5.733, 6.234, 3.904], [4.491, 0.427, 0.486], [9.961, 1.327, 6.915], [9.19, 3.804, 2.854], [1.641, 10.596, 6.974], [1.458, 7.772, 0.918], [9.98, 9.545, 2.451], [3.995, 3.296, 4.119], [3.564, 5.28, 8.498], [7.658, 0.616, 1.965], [6.645, 5.883, 6.971], [6.83, 8.753, 0.942], [4.838, 0.289, 3.441], [4.184, 0.774, 6.44], [8.559, 4.012, 8.128], [10.391, 0.534, 0.766], [8.742, 6.677, 5.078], [2.36, 10.586, 9.797], [9.208, 10.642, 9.265], [10.17, 9.747, 5.918], [5.327, 2.793, 9.995], [8.238, 2.953, 0.053], [1.231, 6.594, 9.44], [10.845, 4.171, 0.406], [1.355, 2.829, 5.57], [0.493, 4.773, 7.529], [3.8, 8.338, 10.987], [9.304, 7.165, 7.797], [6.964, 3.808, 4.371]], "Sn": [[2.405, 4.393, 4.666], [2.194, 8.405, 9.825], [10.699, 3.209, 4.214], [10.285, 3.177, 7.494], [4.902, 1.793, 8.181], [7.369, 10.644, 8.458], [1.009, 9.267, 5.425], [10.397, 7.366, 9.524], [7.546, 6.549, 8.681], [7.837, 2.298, 3.173], [6.249, 7.449, 2.292]], "W": [[2.729, 0.454, 0.255], [10.974, 8.018, 2.002]], "Zn": [[7.284, 3.35, 9.415], [2.299, 6.616, 7.506], [8.918, 0.304, 5.561], [6.623, 10.543, 3.312], [2.183, 1.399, 6.63], [4.819, 5.127, 7.081], [8.092, 5.432, 3.813], [3.222, 7.023, 1.559]]}}, "structure_relaxed_by_dft": {"cubic_cell_side_angstrom": 10.999, "positions_angstrom": {"In": [[4.61, 4.945, 10.347], [4.063, 9.705, 7.026], [10.437, 6.123, 6.071], [8.721, 10.108, 0.572], [10.166, 2.23, 10.754], [3.245, 10.053, 3.362], [5.121, 4.522, 2.824], [0.094, 0.416, 2.702], [4.305, 7.374, 4.832], [1.539, 4.035, 1.479], [8.957, 4.957, 0.899], [7.371, 3.897, 6.394], [1.874, 3.99, 9.065], [6.345, 1.6, 0.473], [10.737, 10.598, 7.87], [5.141, 1.786, 4.892], [7.505, 8.224, 5.696], [5.525, 9.266, 10.394]], "O": [[6.998, 10.878, 10.475], [5.161, 10.645, 8.634], [5.365, 3.234, 6.715], [1.427, 10.839, 4.159], [0.285, 2.471, 9.047], [3.346, 5.739, 5.799], [0.962, 7.456, 6.358], [6.934, 8.459, 8.982], [6.488, 5.202, 9.672], [3.053, 9.013, 5.218], [9.657, 1.419, 3.968], [7.492, 5.862, 2.02], [6.946, 1.628, 8.117], [10.222, 6.405, 2.162], [2.69, 4.576, 10.904], [2.02, 10.509, 1.609], [0.92, 2.538, 2.78], [8.928, 6.121, 10.138], [4.917, 5.988, 1.212], [0.407, 9.006, 9.085], [5.477, 8.341, 6.214], [7.641, 10.124, 6.564], [0.905, 8.172, 3.544], [4.209, 8.209, 2.802], [0.509, 5.069, 4.395], [2.939, 2.296, 8.257], [7.013, 8.711, 3.696], [6.135, 2.878, 2.079], [3.277, 8.172, 8.163], [2.007, 2.052, 0.273], [9.973, 8.375, 0.268], [2.783, 5.207, 2.77], [9.478, 3.904, 5.7], [7.124, 1.086, 4.659], [5.733, 6.206, 3.9], [4.491, 0.405, 0.488], [9.96, 1.327, 6.87], [9.169, 3.793, 2.834], [1.649, 10.558, 6.969], [1.461, 7.776, 0.903], [9.943, 9.517, 2.458], [3.967, 3.285, 4.111], [3.554, 5.253, 8.485], [7.64, 0.615, 1.967], [6.652, 5.858, 6.942], [6.83, 8.751, 0.946], [4.826, 0.293, 3.425], [4.164, 0.769, 6.422], [8.569, 3.992, 8.123], [10.364, 0.518, 0.77], [8.747, 6.692, 5.042], [2.353, 10.556, 9.754], [9.21, 10.708, 9.256], [10.144, 9.719, 5.915], [5.299, 2.781, 9.978], [8.203, 2.933, 0.059], [1.228, 6.568, 9.428], [10.809, 4.127, 0.362], [1.335, 2.83, 5.572], [0.505, 4.777, 7.513], [3.805, 8.317, 10.959], [9.281, 7.158, 7.77], [6.952, 3.791, 4.37]], "Sn": [[2.392, 4.391, 4.659], [2.19, 8.383, 9.803], [10.668, 3.208, 4.199], [10.289, 3.171, 7.458], [4.88, 1.788, 8.164], [7.369, 10.644, 8.446], [1.008, 9.247, 5.414], [10.371, 7.344, 9.502], [7.524, 6.542, 8.66], [7.819, 2.293, 3.169], [6.239, 7.433, 2.282]], "W": [[2.722, 0.448, 0.243], [10.954, 7.996, 1.989]], "Zn": [[7.265, 3.336, 9.388], [2.298, 6.581, 7.487], [8.897, 0.303, 5.54], [6.613, 10.513, 3.313], [2.171, 1.386, 6.6], [4.814, 5.125, 7.066], [8.052, 5.43, 3.819], [3.211, 7.001, 1.554]]}}, "run_times": ["melt and quench on the learned potential PET-MAD-S 1.6 (with VASP's single points, to correct its pressure), 6 runs (97 to 102 atoms): 2,982 to 4,483 s each on 16 vCPUs (AMD EPYC, Intel Xeon).", "r²SCAN+rVV10 relaxation in VASP, 6 runs (97 to 102 atoms): 584 to 5,197 s each on 16 vCPUs (AMD EPYC, Intel Xeon).", "r²SCAN response to a field in VASP, 4 runs (97 to 102 atoms): 1,194 to 3,233 s each on 16 vCPUs (AMD EPYC, Intel Xeon).", "r²SCAN+rVV10 force constants in VASP, 4 runs (97 to 102 atoms): 1,560 to 2,058 s each on 16 vCPUs (AMD EPYC, Intel Xeon).", "r²SCAN+rVV10 elastic constants in VASP, 6 runs (97 to 102 atoms): 2,482 to 4,311 s each on 16 vCPUs (AMD EPYC, Intel Xeon).", "HSE06 levels in VASP, 4 runs (97 to 102 atoms): 191 to 385 s each on 16 vCPUs (AMD EPYC, Intel Xeon).", "r²SCAN optical spectrum in VASP, 4 runs (97 to 102 atoms): 1,555 to 2,298 s each on 16 vCPUs (AMD EPYC, Intel Xeon)."]}